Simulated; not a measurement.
{"formula": "NaGaBr4", "space_group": "Pnma", "property": "spin–orbit splittings at the band edges", "method": {"name": "r²SCAN with spin–orbit coupling", "program": "dft", "known_error": "In our tests on 11 semiconductors with no atom heavier than tellurium, r²SCAN's split-off energies were typically 5% under the measured ones (in Carrier and Wei, arXiv:cond-mat/0403409), while its gaps are usually too narrow, and its spin splittings have had only one test against measurement (Sakano et al., arXiv:1205.3005)."}, "notes": ["The bands, and so the gap, were made self-consistent with spin–orbit coupling, with no atom moved.", "The crystal has an inversion, which with time reversal keeps every level twofold, so no band's spins are split.", "The remaining notes are on the crystal's structure and ground state.", "The gap of a halide in r²SCAN+rVV10 is typically 25 to 35% too narrow, by our tests."], "values": {"r²SCAN_gap_without_the_coupling_eV": 4.08, "r²SCAN_gap_with_the_coupling_eV": 3.98, "valence_top_at": "Γ", "conduction_bottom_at": "Γ", "valence_spin_splitting_meV": 0, "valence_spin_splitting_coefficient_α_eV_Å": 0, "conduction_spin_splitting_meV": 0, "conduction_spin_splitting_coefficient_α_eV_Å": 0}, "structure": {"cell": {"a": 13.708, "b": 7.376, "c": 7.336}, "sites": [["Na", "4c", 0.153, 0.25, 0.0503], ["Ga", "4c", 0.3992, 0.25, 0.2972], ["Br", "4c", 0.037, 0.25, 0.3854], ["Br", "4c", 0.4476, 0.25, 0.6034], ["Br", "8d", 0.2008, 0.4987, 0.7346]], "relaxed_in": "r²SCAN+rVV10", "starting_structure": "a calculated one from the Materials Project"}, "ground_state": {"method": "r²SCAN+rVV10", "program": "dft", "energy_above_hull_meV_per_atom": 0, "magnetic_order": "none"}, "notes_on_the_results": {"notes": ["Without the coupling, neither edge is a threefold level that lies clear of the other bands, so no split-off energy is given."]}, "run_times": {"this_property": ["r²SCAN single point (24 atoms, 18 k-points): 18 s on 4 vCPUs (AMD EPYC).", "r²SCAN single point (24 atoms, 75 k-points): 13 s on 16 vCPUs (AMD EPYC).", "r²SCAN single point with band energies (24 atoms, 18 k-points, bands at 22 k-points): 12 s on 16 vCPUs (AMD EPYC).", "r²SCAN single point with band energies (24 atoms, 18 k-points, bands at 4 k-points): 18 s on 4 vCPUs (AMD EPYC).", "r²SCAN+SOC single point with band energies (24 atoms, 18 k-points, with a search for the band edges over many further k-points): 25 s on 16 vCPUs (AMD EPYC).", "Together these used 16 vCPU-minutes."]}}